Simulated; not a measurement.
{"formula": "Cr2MnIrN", "space_group": "Pmm2", "property": "Bader charges", "method": {"name": "r²SCAN, with Bader's analysis of the density", "program": "our DFT code", "known_error": "In our tests on over 100 crystals, our DFT code's and VASP's mean charges of an element differed by 0.01 e in the median, and by about 0.3 e at most, in perchlorates, where our DFT code's match a calculation with all the electrons."}, "notes": ["A Bader charge is not an oxidation state: in a salt it's usually smaller, and in an alloy it also counts how the atoms share the space.", "Our own script averages the atoms' charges, and gives any maximum of the density on a bond between two like atoms of a non-metal or metalloid to those atoms.", "Electrons between the atoms, as in an electride, count as an atom's unless the density has a maximum there.", "The values leave out spin–orbit coupling.", "The remaining notes are on the crystal's structure and ground state.", "A non-collinear magnetic order, of which none was calculated, may be lower.", "r²SCAN can give a metal moments that are too large, or that the real one lacks, and can choose the wrong order."], "values": {"mean_charges_e": {"Cr": 1.09, "Mn": 0.98, "Ir": -1.52, "N": -1.64}, "mean_basin_volumes_Å3": {"Cr": 9.6, "Mn": 9.7, "Ir": 22.3, "N": 9.0}}, "structure": {"cell": {"a": 3.879, "b": 3.914, "c": 3.956}, "sites": [["Cr", "1a", 0, 0, 0], ["Cr", "1c", 0.5, 0, 0.4691], ["Mn", "1b", 0, 0.5, 0.5285], ["Ir", "1d", 0.5, 0.5, 0.9943], ["N", "1a", 0, 0, 0.5025]], "relaxed_in": "r²SCAN", "starting_structure": "a calculated one from the Alexandria database"}, "ground_state": {"method": "r²SCAN", "program": "our DFT code", "energy_above_hull_meV_per_atom": 132, "magnetic_order": "antiferromagnetic"}, "notes_on_the_results": {"notes": ["The remaining notes are on the crystal's structure and ground state.", "The crystal's relaxation began in space group P4/mmm with 5 atoms in the primitive cell, and didn't keep that symmetry."]}, "run_times": {"this_property": ["Our DFT code, r²SCAN single point with Bader charges (10 atoms, 770 k-points, spin-polarised): 95 s on 16 vCPUs (AMD EPYC)."]}}